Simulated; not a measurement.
{"formula": "La3IrPd", "space_group": "C2/m", "property": "plasma frequency and Fermi velocity", "method": {"name": "r²SCAN", "program": "The DFT code and BoltzTraP2 26.3.1", "known_error": "In our tests on 28 metals, its plasma frequencies missed the measured ones by 13% in the median and were mostly too high, most of all in the magnets Fe and FeSn, at 1.7 and 2.6 times the measured."}, "notes": ["BoltzTraP2 interpolated the bands from 481 irreducible k-points. The sums over the Fermi surface are at 300 K, without spin–orbit coupling. The plasma frequency is Drude's, unscreened. All electrons are taken to have one mean free path λ, which isn't calculated. Correlations that make electrons heavier are left out."], "values": {"plasma_frequency_eV": 2.46, "rms_fermi_velocity_1e5_m_per_s": 2.93, "resistivity_times_mean_free_path_1e-16_ohm_m2": 25.8, "lowest_plasma_frequency_eV": 2.24, "highest_plasma_frequency_eV": 2.77, "resistivity_times_mean_free_path_along_best_axis_1e-16_ohm_m2": 21.1, "resistivity_times_mean_free_path_along_worst_axis_1e-16_ohm_m2": 29.2}, "structure": {"cell": {"a": 15.029, "b": 4.341, "c": 9.923, "beta": 106.37}, "sites": [["La", "4i", 0.0312, 0, 0.3034], ["La", "4i", 0.3124, 0, 0.3673], ["La", "4i", 0.3563, 0, 1.0004], ["Ir", "4i", 0.1635, 0, 0.8139], ["Pd", "4i", 0.3326, 0, 0.6865]], "relaxed_in": "r²SCAN", "starting_structure": "a calculated one from the Alexandria database"}, "ground_state": {"method": "r²SCAN", "program": "dft", "energy_above_hull_meV_per_atom": 50, "magnetic_order": "none"}, "notes_on_the_results": {"notes": ["The plasma frequency is 2.77 eV at 11° from a, 2.35 along b and 2.24 at 11° from the normal to the ab plane, with a root mean square of 2.46. On their own k-mesh, these sums have 0.84 states per eV and atom at the Fermi level.", "The resistivity times λ is 21.1 × 10⁻¹⁶ Ω m² at 18° from a, 29.0 at 18° from the normal to the ab plane and 29.2 along b, with a harmonic mean of 25.8."]}, "run_times": {"this_property": ["r²SCAN single point with band energies, 5 runs (10 atoms, 144 k-points): from 15 s (bands at 80 k-points) to 34 s (bands at 320 k-points) on 16 vCPUs (AMD EPYC), summing to 2.2 min.", "BoltzTraP2, band interpolation and Boltzmann transport, 3 runs (10 atoms): from 2 s (6 bands, 80 irreducible k-points) to 3 s (7 bands, 481 irreducible k-points) on 4 vCPUs (Intel Xeon), summing to 7 s.", "Together these used 35 vCPU-minutes."]}}